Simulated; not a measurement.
{"formula": "Cu3(PO4)2·H2O", "space_group": "C2/c", "property": "altermagnetism and spin splitting", "method": {"name": "r²SCAN+U (U = 3 eV on Cu)", "program": "dft", "known_error": "Its classing of a given order agreed with a second analysis for all 137 antiferromagnets in our tests, so it is as sure as the calculated order and structure."}, "notes": ["These values belong to the calculated collinear order, which may well not be the real one, and another order would have others.", "The remaining notes are on the crystal's structure and ground state.", "In our tests on ten oxides and oxychlorides of divalent Cu, the gap in r²SCAN with a U missed measured ones by 0.4 eV on average, and was from 1.0 too narrow to 0.4 too wide.", "r²SCAN+U can choose the wrong magnetic order, or give one to a crystal that really has none."], "caution": "The crystal's structure or ground state is in some doubt; see the notes after the results.", "values": {"is_altermagnet": false, "largest_spin_moment_within_a_sphere_μB": 0.76, "best_other_order_less_best_altermagnet_meV_per_magnetic_atom": -0.9}, "structure": {"cell": {"a": 17.841, "b": 6.198, "c": 12.114, "beta": 103.82}, "sites": [["Cu", "8f", 0.0885, 0.1864, 0.3586], ["Cu", "8f", 0.1133, 0.4136, 0.6775], ["Cu", "8f", 0.2337, 0.0954, 0.8996], ["H", "8f", 0.0308, -0.0087, 0.1369], ["H", "8f", 0.0481, 0.2307, 0.0965], ["P", "8f", 0.0674, 0.322, 0.9032], ["P", "8f", 0.2486, 0.106, 0.6451], ["O", "8f", 0.0187, 0.2624, 0.6235], ["O", "8f", 0.0229, 0.1488, 0.1488], ["O", "8f", 0.0816, 0.4917, 0.3237], ["O", "8f", 0.0964, 0.3827, 0.0273], ["O", "8f", 0.1102, 0.1211, 0.8718], ["O", "8f", 0.1648, 0.1648, 0.626], ["O", "8f", 0.2029, 0.2063, 0.3894], ["O", "8f", 0.2139, 0.4427, 0.2276], ["O", "8f", 0.2425, 0.4048, 0.9257]], "relaxed_in": "r²SCAN+U (U = 3 eV on Cu)", "starting_structure": "a measured one from the Crystallography Open Database"}, "ground_state": {"method": "r²SCAN+U", "program": "dft", "energy_above_hull_meV_per_atom": 0, "magnetic_order": "antiferromagnetic"}, "notes_on_the_results": {"notes": ["In the calculated order, spins are opposed in all of the Cu3–Cu3 pairs at 3.04 Å and in half of the Cu1–Cu3 pairs at 3.07 Å. An element's sites are numbered as they come in the structure. The real crystal's pattern can be another.", "It isn't an altermagnet, since a translation takes one spin's atoms to the other's, which makes the two spins' bands the same at every k-point. Of the orders that were searched, the best altermagnet lies 0.9 meV per Cu higher. That compares the best order of each sort on the structure and k-points of the search's rougher runs, and so leaves out what each gains by relaxing.", "The remaining notes are on the crystal's structure and ground state.", "In rougher runs, whose k-points may differ, another magnetic order lies only 2.9 meV per Cu above the one that is given, and has a gap in r²SCAN+U that is about 0.3 eV narrower."]}}